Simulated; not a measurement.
{"formula": "Sr8RhSi2O14", "space_group": "C2", "property": "surface energy and band edges", "of": {"face": "(0 0 1)", "terminations": ["SrO, with O at 0.80 Å beneath it as cut", "SrO, with O at 0.80 Å beneath it as cut"]}, "method": {"name": "r²SCAN on a slab, with HSE06 for the band edges that are marked so", "program": "dft", "known_error": "Magnets with a gap are untested, and on ten faces of other crystals ionisation energies were on average 0.8 eV too low in r²SCAN and 0.4 eV off in HSE06, and up to 1.7 and 1.1 too low."}, "notes": ["The slab was started in the crystal's magnetic order, and no other was tried at the face.", "The band edges are the crystal's own, and leave out the face's states in the gap, which either side may hold.", "The moments are sizes, for each element's outermost atoms, however deep those lie. Each is within a sphere whose radius is about 0.4 of its atom's shortest bond, so a change in that bond at the face changes the value by that alone.", "The slab's two sides end in the same planes, but their atoms may lie differently, so its energy and stress are their means, and any pair of numbers has one for each.", "The slab's atoms weren't shaken in DFT, so any distortion that orders the orbitals at the face may have been missed. In our tests with a U on six faces whose ions have a choice of orbitals, shaking lowered two surface energies, by 12 and 23%.", "The slab is bare and stoichiometric. A learned potential (PET-OMat) chose its cut and starting positions, from which r²SCAN relaxed it, with its middle held. A reconstruction may have been missed.", "The remaining notes are on the crystal's structure and ground state.", "r²SCAN can choose the wrong magnetic order, or give one to a crystal that really has none."], "caution": "Some of these results are doubtful; see the notes after them.", "structure": {"cell": {"a": 18.877, "b": 5.698, "c": 7.205, "beta": 110.23}, "sites": [["Sr", "4c", 0.0236, 0, 0.7987], ["Sr", "4c", 0.0908, 0.4817, 0.4563], ["Sr", "4c", 0.1654, 0.4992, 0.9897], ["Sr", "4c", 0.1849, 0.9949, 0.2896], ["Rh", "2a", 0, 0.501, 0], ["Si", "4c", 0.1737, 0.9726, 0.7063], ["O", "4c", 0.0386, 0.5042, 0.7549], ["O", "4c", 0.0775, 0.2596, 0.1345], ["O", "4c", 0.0773, 0.7383, 0.1336], ["O", "4c", 0.0908, 0.0212, 0.5383], ["O", "4c", 0.1742, 0.0292, 0.9283], ["O", "4c", 0.1965, 0.697, 0.6997], ["O", "4c", 0.2364, 0.1366, 0.6587]], "relaxed_in": "r²SCAN", "starting_structure": "a guess, made by putting other elements into another crystal's structure, and relaxing or resizing it with learned potentials", "slab": {"atoms": 150, "thickness_A": 20.3, "surface_cell": {"a": 9.86, "b": 11.4, "gamma": 106.8}}}, "values": {"mean_surface_energy_J_per_m2": 1.35, "ionisation_energy_eV": [3.43, 3.51], "electron_affinity_eV": [2.85, 2.93], "ionisation_energy_hse06_eV": [4.39, 4.47], "electron_affinity_hse06_eV": [2.35, 2.43], "empty_surface_states_below_conduction_bottom_eV": 0.34, "mean_tensile_surface_stress_averaged_over_directions_N_per_m": 0.0, "outer_atoms_move_out_from_slab_middle_A": [{"O": -0.14, "Sr": -0.33}, {"Sr": -0.35, "O": -0.17}], "moment_within_spheres_of_topmost_atoms_μB": [{"Rh": 0.52}, {"Rh": 0.52}], "their_moment_within_spheres_in_the_crystal_μB": [{"Rh": 0.53}, {"Rh": 0.53}]}, "ground_state": {"method": "r²SCAN", "program": "dft", "energy_above_hull_meV_per_atom": 1, "magnetic_order": "antiferromagnetic"}, "notes_on_the_results": {"notes": ["The cut breaks 26.0 Sr–O (2.48 to 3.13 Å) bonds per nm², besides 3.7 Sr–O (3.28 Å) contacts, for the two new faces together.", "Another cut of this face, which the learned potential puts about as low or lower, wasn't calculated to the end or failed a check.", "The remaining notes are on the crystal's structure and ground state.", "Without a U, the gap in r²SCAN of a compound with moments on an open d shell can be several times too narrow.", "The ground state leaves out spin–orbit coupling, which is strong on Rh, and can change or remove the moments, and with them the order and any gap."]}, "run_times": {"this_property": ["The learned potential PET-OMat, first guess at the structure, which DFT may not use (50 atoms): 10 s on 4 vCPUs (AMD EPYC).", "The learned potential PET-OMat, screening and relaxations of candidate slabs, 9 runs: from 8 s (at most 96 atoms) to 34 min (at most 200 atoms, 13 faces) on 16 vCPUs, summing to 65 min.", "r²SCAN relaxation in a fixed cell, 6 runs (spin-polarised, cell with vacuum): from 5.5 min (150 atoms, 6 k-points, 6 steps) to 19 min (150 atoms, 8 k-points, 6 steps) on 16 vCPUs (Intel Xeon), summing to 71 min.", "r²SCAN single point, 21 runs (spin-polarised): from 86 s (50 atoms, 48 k-points) to 27 min (100 atoms, 48 k-points, cell with vacuum) on 16 vCPUs (Intel Xeon), summing to 2.6 h.", "r²SCAN single point, 3 runs (150 atoms, 30 k-points, spin-polarised, cell with vacuum): 13 to 23 min each on 32 vCPUs (Intel Xeon), summing to 52 min.", "r²SCAN single point with band energies, 5 runs (spin-polarised): from 29 s (50 atoms, 12 k-points, bands at 1 k-point) to 24 min (150 atoms, 9 k-points, bands at 14 k-points, cell with vacuum) on 16 vCPUs (Intel Xeon), summing to 65 min.", "HSE06 single point with band energies (50 atoms, 12 k-points, bands at 1 k-point, spin-polarised): 94 s on 32 vCPUs (Intel Xeon).", "HSE06 single point, 3 runs (100 atoms, spin-polarised, cell with vacuum): from 19 min (4 k-points) to 32 min (6 k-points) on 16 vCPUs (Intel Xeon), summing to 72 min.", "Together these used 143 vCPU-hours.", "These runs were for 5 cuts of its faces together."]}}